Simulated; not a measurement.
{"formula": "Mg3Ag2In", "space_group": "P4/mmm", "property": "electric field gradients and quadrupole couplings", "method": {"name": "r²SCAN", "program": "dft", "known_error": "In our tests on 74 crystals, 83 quadrupole couplings of various elements lay typically 10% from the measured ones, and within 25% four times in five, though small ones can be far off."}, "notes": ["The gradients are for atoms at rest. Vzz is the tensor's principal value of largest size. A coupling is the size of eQVzz/h, for the isotope's tabulated quadrupole moment Q (Stone, IAEA, INDC(NDS)-0833, 2021). A site's number counts its element's sites in the structure's order.", "Spin–orbit coupling is left out, which can move the gradients at and beside In. In our tests it moved some heavy elements' by next to nothing, and Bi's in Bi₂Se₃ by over half."], "caution": "Some of these results are doubtful; see the notes after them.", "values": {"sites": {"Mg1": {"Vzz_1e21_V_per_m2": 0.27, "asymmetry": 0.0, "isotope": "25Mg", "quadrupole_coupling_size_MHz": 1.28, "highest_NQR_line_MHz": 0.384}, "Mg2": {"Vzz_1e21_V_per_m2": 0.14, "asymmetry": 0.0, "isotope": "25Mg", "quadrupole_coupling_size_MHz": 0.689, "highest_NQR_line_MHz": 0.207}, "Ag": {"Vzz_1e21_V_per_m2": 1.68, "asymmetry": 0.0}, "In": {"Vzz_1e21_V_per_m2": -1.73, "asymmetry": 0.0, "Vzz_axis": "along c", "isotope": "115In", "quadrupole_coupling_size_MHz": 32.2, "highest_NQR_line_MHz": 5.37}}}, "structure": {"cell": {"a": 3.31, "c": 10.693}, "sites": [["Mg", "1a", 0, 0, 0], ["Mg", "2g", 0, 0, 0.3073], ["Ag", "2h", 0.5, 0.5, 0.1529], ["In", "1d", 0.5, 0.5, 0.5]], "relaxed_in": "r²SCAN", "starting_structure": "a calculated one from the Alexandria database"}, "ground_state": {"method": "r²SCAN", "program": "dft", "energy_above_hull_meV_per_atom": 6, "magnetic_order": "none"}, "notes_on_the_results": {"notes": ["By Löwdin's projections, In's p orbital along the axis of Vzz holds 1.19 electrons, and the two across it 0.88 each on average. These counts move charge from anions to cations, so they compare only between sites with like neighbours, and to about 0.03 electron. In our tests such counts followed large changes of a gradient, but not always those of about 10%.", "At Mg1, Mg2 and Ag, a coarser mesh of k-points may change the gradient by up to a quarter, or by 0.04 × 10²¹ V/m² where it is small."]}, "run_times": {"this_property": ["r²SCAN single point with electric field gradients (6 atoms, 3,240 k-points): 10 s on 16 vCPUs (AMD EPYC).", "r²SCAN single point with electric field gradients (6 atoms, 1,568 k-points): 16 s on 4 vCPUs (AMD EPYC).", "r²SCAN single point (6 atoms, 726 k-points): 12 s on 4 vCPUs (AMD EPYC).", "Together these used 4.5 vCPU-minutes."]}}